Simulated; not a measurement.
{"material": "amorphous SiO₂/largely crystalline HfO₂ with an oxide layer of 75% Th and 25% Mo", "family": "dipole layers between amorphous silica and largely crystalline hafnia", "design": {"dopant": "Mo", "codopant": "Th", "share": 75}, "added_cations_1e14_per_cm2": {"Mo": 1.81, "Th": 5.44}, "method": "Learned potentials made this structure. NEP89 quenched the two films, and PET-MAD relaxed them, and then, with every mass set to 25 u, melted the middle of the stack at 5000 K, held it at 3200 K for 4.5 ps, cooled it to 1400 K in 9 ps and then to 100 K, and relaxed it. r²SCAN at 500 eV (PAW, Γ point, dipole correction) then relaxed it for up to 12 steps, towards 0.12 eV/Å. Atoms tagged 0 stayed where the potentials put them, and those tagged 2 moved as one body. The undoped stacks' and crystalline oxides' values were calculated beforehand in the DFT code, with the same PAW files. A threshold shift is the vacuum step of a blank, which is the same stack with a layer of HfO₂, less this stack's.", "check_against_measurements": "This method missed its check: for six elements, differences between mean shifts were 0.32 V off, where 0.25 was allowed and predicting no change gives 0.44. That supports a large change's direction, and not its size. The other quantities are unchecked. No measured shift was compared for Mo. No measured shift was compared for Th.", "limits": "There is no silicon channel, gate metal or fixed charge, and the layer was put at the interface by hand. The potentials have no explicit long-range electrostatics. PET-MAD's energies favour large dipoles more than r²SCAN's do, so it probably exaggerates differences between layers. The slab's free faces can set its gap. The melt's height is fixed by an assumed volume for each oxide, which the added thickness mostly repeats.", "note": "This is one small glass. Its step scatters from glass to glass by 0.6 to 1.2 V, depending on the layer, so only the mean of many is a prediction. A state's shares are as the DFT code divides it among the atoms, and another division would give other shares.", "zero_of_the_shifts": "The blank only adds HfO₂ to HfO₂, which should shift nothing, yet its vacuum step lies 0.26 ± 0.05 V from that of the stack with no layer, for an unknown cause. So the zero of these shifts is unsure by about that much, and those from the blank were mostly more negative than the measured ones.", "threshold_shift_of_all_cells_V": {"mean": -0.302, "standard_error": 0.068, "cells": 125, "mean_from_the_stack_with_no_layer": -0.033}, "r2SCAN": {"vacuum_step_hafnia_less_silica_eV": -1.532, "slab_gap_eV": 3.072, "highest_filled_state_shares": {"O": 0.94, "Si": 0.01, "Hf": 0.03, "Mo": 0.0, "Th": 0.03}, "lowest_empty_state_shares": {"O": 0.37, "Si": 0.02, "Hf": 0.0, "Mo": 0.58, "Th": 0.04}, "threshold_shift_V": 0.303, "largest_force_left_eV_per_angstrom": 0.298, "dopants": {"Mo": {"effective_coordination_number": 4.55, "oxygen_bond_angstrom": 1.823, "share_of_its_oxygens_on_Si": 0.3, "share_of_its_oxygens_on_Hf": 0.1}, "Th": {"effective_coordination_number": 5.72, "oxygen_bond_angstrom": 2.351, "share_of_its_oxygens_on_Si": 0.17, "share_of_its_oxygens_on_Hf": 0.69}}, "Si_O_Si_bridges": 44, "oxygens_on_one_Si": 8, "O_O_bonds": 0}, "structure_from_the_learned_potentials": {"cell_angstrom": [10.5, 10.5, 30.0], "elements": "O Si O O Si Si O O O O O Si O Si O Si O O Si O O O O Si Si O Si O Si O Si O O O Si Si O O Si O O O Si O Si O Si Si Si O O O Si Si O O O Si O O O O O O O Si O O O O O O O O O Hf Hf O O O O O O O O Hf O O O O O O O Hf O O O O O O Hf Hf O O O O Hf O Hf Hf O O O Hf Hf O O O O Hf O O O Hf O Hf O O O Hf Hf Hf O Hf O Hf O Hf Hf Hf Hf O O Hf O O Mo O O Th O O O O O O O Th O O Th Th O O Mo O Th Th O O", "tags": "10000011001001100010110110111100101010111001000100110000111000100000101021221112222212211222121221111221111112211112122111212222222222111122111111111111111111111111111111", "positions_angstrom": [[8.335, 9.561, 9.655], [5.124, 1.172, 6.252], [5.323, 3.706, 8.59], [8.865, 1.651, 5.955], [7.66, 2.62, 6.474], [10.136, 1.412, 6.926], [4.916, 1.253, 12.537], [3.952, 0.421, 10.292], [8.237, 4.099, 6.222], [4.528, 6.225, 8.596], [0.036, 10.058, 12.704], [8.641, 9.618, 8.082], [7.549, 8.554, 5.231], [3.37, 1.738, 13.038], [3.122, 3.14, 12.258], [0.167, 6.698, 8.617], [8.772, 8.165, 7.38], [3.753, 8.69, 9.058], [2.921, 9.999, 9.444], [9.89, 0.076, 7.804], [9.13, 3.225, 10.269], [4.618, 6.192, 15.408], [0.75, 8.021, 7.82], [9.134, 6.774, 11.38], [0.996, 0.189, 11.534], [2.434, 0.303, 8.116], [7.216, 8.84, 10.579], [8.073, 7.972, 11.61], [2.392, 4.039, 11.134], [3.457, 4.514, 10.067], [5.025, 7.752, 8.641], [9.002, 6.321, 5.412], [6.165, 1.765, 10.288], [10.246, 2.674, 7.954], [9.983, 10.359, 14.224], [6.013, 2.256, 8.787], [8.58, 0.685, 14.12], [3.163, 4.462, 7.193], [10.452, 2.57, 9.662], [1.882, 5.322, 12.058], [6.286, 9.9, 11.374], [3.552, 1.296, 5.872], [1.809, 5.321, 6.891], [9.417, 9.137, 15.2], [9.44, 5.14, 6.44], [1.423, 5.681, 8.444], [2.34, 0.419, 6.506], [8.672, 3.935, 11.652], [8.935, 7.883, 5.772], [7.305, 10.165, 7.358], [1.72, 9.647, 10.495], [2.185, 0.82, 12.451], [4.047, 4.688, 8.585], [1.264, 8.144, 6.271], [5.156, 1.198, 7.89], [0.493, 4.634, 6.17], [6.226, 7.917, 9.704], [5.321, 0.654, 11.08], [0.192, 1.159, 10.483], [9.471, 5.82, 7.918], [0.996, 1.225, 6.101], [10.416, 8.448, 5.368], [8.246, 5.436, 11.196], [2.024, 6.709, 6.024], [6.22, 2.295, 5.762], [6.49, 9.203, 6.31], [7.465, 2.416, 8.078], [5.609, 8.139, 7.165], [10.148, 7.04, 10.107], [2.268, 9.375, 5.984], [1.223, 3.419, 10.22], [5.518, 10.246, 5.575], [4.329, 5.079, 24.719], [0.36, 1.585, 21.104], [6.814, 10.328, 22.952], [8.289, 3.329, 24.338], [9.492, 6.821, 20.639], [9.72, 5.066, 16.261], [5.147, 8.485, 20.924], [1.564, 3.325, 22.953], [4.332, 8.577, 24.716], [6.811, 3.33, 22.956], [9.536, 3.337, 22.751], [4.332, 1.578, 24.716], [8.46, 3.868, 18.812], [5.699, 5.079, 23.246], [4.289, 10.33, 22.759], [5.579, 5.074, 21.154], [8.358, 5.021, 21.004], [1.564, 6.825, 22.955], [1.889, 1.573, 24.766], [9.584, 1.581, 24.705], [3.068, 9.766, 16.65], [0.45, 5.076, 23.238], [2.015, 5.234, 17.326], [7.143, 8.58, 24.767], [1.888, 5.073, 24.768], [9.748, 0.267, 17.999], [6.356, 0.299, 15.529], [1.235, 3.942, 14.482], [4.392, 3.277, 20.613], [0.454, 8.574, 23.236], [4.285, 6.831, 22.76], [10.422, 6.605, 18.869], [7.842, 7.047, 19.489], [8.536, 1.7, 20.375], [8.203, 0.032, 16.418], [7.396, 7.08, 15.239], [9.959, 10.495, 20.18], [0.454, 1.575, 23.235], [7.144, 1.578, 24.766], [3.181, 1.922, 19.929], [6.764, 4.55, 14.4], [6.966, 5.162, 19.58], [4.219, 6.672, 20.625], [1.889, 8.577, 24.766], [5.437, 1.522, 21.2], [6.813, 6.828, 22.956], [1.566, 10.326, 22.95], [1.165, 10.402, 17.208], [1.424, 10.194, 19.309], [8.558, 2.32, 16.097], [9.582, 5.081, 24.712], [9.672, 3.392, 20.512], [9.584, 8.577, 24.707], [8.29, 6.827, 24.34], [4.284, 3.334, 22.761], [9.537, 6.83, 22.751], [7.142, 5.078, 24.769], [3.034, 3.324, 24.345], [8.29, 10.327, 24.336], [5.701, 1.578, 23.245], [9.54, 10.329, 22.751], [3.036, 10.325, 24.342], [5.44, 6.523, 19.091], [6.806, 0.911, 19.86], [7.038, 1.14, 17.887], [1.522, 5.39, 19.244], [3.036, 6.824, 24.345], [5.702, 8.579, 23.244], [6.378, 8.443, 18.839], [5.117, 10.324, 19.017], [0.362, 5.205, 21.082], [7.275, 3.084, 17.372], [10.008, 6.657, 12.722], [7.785, 9.725, 19.986], [0.709, 5.328, 13.486], [2.124, 1.728, 17.157], [0.997, 8.335, 16.957], [4.427, 1.012, 16.67], [6.827, 5.196, 17.26], [2.77, 7.237, 19.327], [7.833, 8.808, 17.384], [7.52, 3.05, 12.308], [0.458, 0.611, 15.309], [3.119, 4.853, 20.414], [3.663, 1.725, 14.602], [3.374, 10.371, 20.475], [1.03, 6.548, 14.702], [5.877, 3.286, 19.189], [9.607, 7.21, 16.621], [0.523, 3.341, 16.638], [9.889, 4.085, 12.741], [5.136, 8.26, 17.296], [6.328, 5.767, 15.573], [5.702, 2.865, 16.142], [6.818, 2.107, 14.11], [3.188, 7.437, 16.962], [0.547, 3.603, 18.976], [10.411, 8.629, 21.035]]}, "structure_after_r2SCAN": {"cell_angstrom": [10.5, 10.5, 30.0], "elements": "O Si O O Si Si O O O O O Si O Si O Si O O Si O O O O Si Si O Si O Si O Si O O O Si Si O O Si O O O Si O Si O Si Si Si O O O Si Si O O O Si O O O O O O O Si O O O O O O O O O Hf Hf O O O O O O O O Hf O O O O O O O Hf O O O O O O Hf Hf O O O O Hf O Hf Hf O O O Hf Hf O O O O Hf O O O Hf O Hf O O O Hf Hf Hf O Hf O Hf O Hf Hf Hf Hf O O Hf O O Mo O O Th O O O O O O O Th O O Th Th O O Mo O Th Th O O", "tags": "10000011001001100010110110111100101010111001000100110000111000100000101021221112222212211222121221111221111112211112122111212222222222111122111111111111111111111111111111", "positions_angstrom": [[8.303, 9.592, 9.648], [5.124, 1.172, 6.252], [5.323, 3.706, 8.59], [8.865, 1.651, 5.955], [7.66, 2.62, 6.474], [10.136, 1.412, 6.926], [4.734, 1.212, 12.465], [3.865, 0.41, 10.259], [8.237, 4.099, 6.222], [4.528, 6.225, 8.596], [-0.188, 10.085, 12.496], [8.641, 9.618, 8.082], [7.549, 8.554, 5.231], [3.175, 1.731, 12.897], [3.096, 3.173, 12.201], [0.167, 6.698, 8.617], [8.772, 8.165, 7.38], [3.753, 8.69, 9.058], [2.864, 9.963, 9.421], [9.89, 0.076, 7.804], [9.205, 3.456, 10.196], [4.298, 6.259, 15.017], [0.75, 8.021, 7.82], [9.177, 6.881, 11.419], [0.82, 0.2, 11.368], [2.434, 0.303, 8.116], [7.196, 8.855, 10.576], [8.088, 8.064, 11.632], [2.336, 4.096, 11.102], [3.445, 4.545, 10.057], [5.025, 7.752, 8.641], [9.002, 6.321, 5.412], [6.107, 1.744, 10.289], [10.246, 2.674, 7.954], [9.659, 10.443, 13.939], [6.013, 2.256, 8.787], [8.275, 0.787, 13.853], [3.163, 4.462, 7.193], [10.434, 2.628, 9.624], [1.744, 5.334, 11.966], [6.206, 9.889, 11.342], [3.552, 1.296, 5.872], [1.809, 5.321, 6.891], [9.061, 9.217, 14.86], [9.44, 5.14, 6.44], [1.423, 5.681, 8.444], [2.34, 0.419, 6.506], [8.766, 4.053, 11.643], [8.935, 7.883, 5.772], [7.305, 10.165, 7.358], [1.604, 9.641, 10.399], [1.973, 0.872, 12.286], [4.047, 4.688, 8.585], [1.264, 8.144, 6.271], [5.156, 1.198, 7.89], [0.493, 4.634, 6.17], [6.231, 7.909, 9.698], [5.231, 0.621, 11.032], [0.003, 1.165, 10.356], [9.471, 5.82, 7.918], [0.996, 1.225, 6.101], [10.416, 8.448, 5.368], [8.27, 5.558, 11.277], [2.024, 6.709, 6.024], [6.22, 2.295, 5.762], [6.49, 9.203, 6.31], [7.465, 2.416, 8.078], [5.609, 8.139, 7.165], [10.143, 7.092, 10.093], [2.268, 9.375, 5.984], [1.295, 3.31, 10.158], [5.518, 10.246, 5.575], [3.927, 5.225, 24.284], [0.011, 1.781, 20.684], [6.411, 10.473, 22.516], [7.886, 3.474, 23.903], [9.118, 6.968, 20.2], [9.919, 5.443, 15.205], [4.695, 8.625, 20.516], [1.161, 3.47, 22.517], [3.929, 8.722, 24.28], [6.408, 3.475, 22.52], [9.134, 3.482, 22.316], [3.929, 1.724, 24.28], [8.144, 4.069, 18.431], [5.296, 5.225, 22.81], [3.887, 10.476, 22.323], [5.194, 5.196, 20.726], [7.981, 5.192, 20.622], [1.162, 6.97, 22.519], [1.487, 1.718, 24.33], [9.181, 1.726, 24.269], [2.789, 9.916, 16.87], [0.048, 5.221, 22.802], [1.768, 5.394, 16.966], [6.741, 8.725, 24.331], [1.486, 5.218, 24.332], [9.41, 0.395, 17.71], [6.059, 0.518, 15.311], [1.456, 4.041, 14.377], [4.047, 3.39, 20.125], [0.051, 8.72, 22.8], [3.883, 6.976, 22.325], [10.027, 6.716, 18.4], [7.485, 7.189, 19.042], [8.162, 1.872, 20.03], [7.905, 0.233, 16.081], [7.087, 7.242, 14.781], [9.59, 10.629, 19.855], [0.052, 1.72, 22.799], [6.742, 1.723, 24.33], [3.08, 1.953, 19.175], [6.445, 4.709, 13.985], [6.616, 5.332, 19.194], [3.835, 6.777, 20.194], [1.487, 8.722, 24.331], [5.075, 1.659, 20.766], [6.41, 6.973, 22.521], [1.164, 10.471, 22.514], [0.827, 10.506, 16.952], [1.029, 10.318, 19.04], [8.267, 2.55, 15.766], [9.18, 5.226, 24.276], [9.331, 3.549, 20.087], [9.182, 8.722, 24.271], [7.887, 6.972, 23.904], [3.882, 3.479, 22.325], [9.134, 6.975, 22.315], [6.74, 5.223, 24.334], [2.632, 3.47, 23.909], [7.888, 10.472, 23.901], [5.299, 1.723, 22.809], [9.137, 10.474, 22.315], [2.634, 10.47, 23.907], [5.061, 6.652, 18.662], [6.519, 0.949, 19.54], [6.779, 1.328, 17.602], [1.164, 5.538, 18.826], [2.633, 6.97, 23.909], [5.3, 8.724, 22.808], [6.016, 8.541, 18.318], [4.918, 10.367, 18.59], [-0.009, 5.362, 20.646], [6.945, 3.254, 17.048], [10.091, 6.843, 12.741], [7.522, 9.806, 19.661], [0.74, 5.509, 13.574], [1.716, 1.869, 16.772], [0.622, 8.49, 16.477], [4.102, 1.238, 16.514], [6.695, 5.411, 16.812], [2.377, 7.385, 18.955], [7.536, 8.967, 16.996], [7.581, 3.109, 12.159], [0.06, 0.712, 15.07], [2.751, 4.94, 19.971], [3.341, 1.631, 14.464], [3.079, 10.415, 19.977], [1.644, 6.779, 14.388], [5.51, 3.518, 18.729], [9.191, 7.376, 16.22], [0.277, 3.439, 16.175], [9.944, 4.157, 12.737], [4.886, 8.292, 16.748], [6.019, 5.929, 15.152], [5.37, 3.081, 15.83], [6.545, 2.297, 13.828], [2.827, 7.515, 16.48], [0.203, 3.762, 18.521], [10.06, 8.733, 20.643]]}, "run_times": ["melt and quench of 2 cells with the learned potential PET-MAD, 64 runs (170 atoms): 2,316 to 6,025 s each on 4 vCPUs (AMD EPYC, Intel Xeon).", "r²SCAN relaxation, 127 runs (170 atoms): 137 to 1,621 s each on 16 vCPUs (AMD EPYC, Intel Xeon).", "HSE06 single point, 4 runs (170 atoms): 528 to 2,302 s each on 16 vCPUs (AMD EPYC, Intel Xeon)."]}